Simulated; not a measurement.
{"step": "AlI3* → AlI2* + I*", "face": "θ-CuAl₂(101)", "about": "Part of a network of reactions for the thermal atomic layer deposition of CuAl2 on itself. The slab was cut from the crystal at rev-vdW-DF2's lattice (a = 6.044, c = 4.870 Å), and is 6.3 Å thick, with its lowest 42% of atoms held and Al and Cu outermost. In rev-vdW-DF2 its surface energy is 20% above that of the lowest face that was tried, (001), at chemical potentials midway between those of the film's equilibria with its two neighbouring solids. In rev-vdW-DF2's tests of this slab with Cl, CO and an adatom, a finer k-mesh than the energies' moved an energy of adsorption by up to 0.03 eV (2.5%), a wider cell (where the site was the same) by 0.01 eV (1.1%), and more held layers by 0.11 eV (10.4%), where the percentages are of those energies' mean size. By rev-vdW-DF2's static energies this ending would take up more Al even at the film's Al-poor limit, so a lone fragment here binds to a face that would probably be partly covered. The film is taken to be this form of the crystal, though it may grow in another, or be amorphous.", "method": "Plane-wave PAW DFT in our DFT code. rev-vdW-DF2 made the structures and vibrations, from starts that learned potentials proposed, and r²SCAN+rVV10, optB88-vdW and RPBE are single points on those structures. optB88-vdW is close kin to rev-vdW-DF2, so their agreement shows little, and RPBE has no dispersion, so it binds large fragments too weakly. A star marks what is adsorbed. Each fragment is alone in its cell on a clean face, where a film that grows is crowded and rough. Energies are electronic, with no zero-point energy unless they say so. The slab is Al48Cu24, with its lowest 30 atoms held, in a cell of 1.41 nm² by 22.5 Å, with a dipole correction. Its k-mesh is 2×2 shifted for structures and 3×3 shifted for energies, which are extrapolated from a Gaussian smearing of 0.2 eV. Each energy had a search for lower electronic states. rev-vdW-DF2's also tested for a magnet, and the other methods have spin only where it found one. Wavenumbers are with the slab held still, so by the reduced mass the stretch of a bond to one of its atoms is too low, by up to about half where that atom is much the lighter. Reactants and products are each at their lowest found, and apart, from runs that aren't among those timed here. For a metal complex that any cycle doses, a whole silane, H2, O2, O3 and N2O, that is only among the forms in which it lands from the gas. Free molecules and solids were relaxed in rev-vdW-DF2 too, in cells and meshes of their own, and each method has one cutoff for them and the slab. Atoms count as bonded within 1.22 times the sum of their covalent radii plus 0.1 Å, and hollows of different stacking aren't told apart.", "search": "The learned potential PET-MAD began 18 scans and 40 guesses with the bonds half made, and refined the lowest, which it also tried at 24 other places. Another learned potential climbed from 32 copies of the lowest tops. DFT tried 3 of the lowest paths, and a lower one may exist. Moves between sites and conformers are taken to be faster than the step. One calculator jumped between all these structures, which is the likely cause of any warning on its trajectory's energy.", "known_errors": ["Against 15 barriers of small molecules on Ru, Rh, Ir and NiAl, derived from measurements (three are those of functionals that match molecular beams, one of them RPBE), the mean absolute error was 0.41 eV (46% of the mean size) in rev-vdW-DF2, 0.50 (55%) in r²SCAN+rVV10, 0.35 (39%) in optB88-vdW and 0.16 (18%) in RPBE. On average rev-vdW-DF2 put the 7 from the gas 0.56 eV (77%) too low, the 5 splittings on the surface 0.29 eV (31%) too low and the 3 recombinations 0.28 eV (22%) too high. In rev-vdW-DF2, 29 differences between them of over 0.2 eV (0.87 on average) were 58% off, and 86% had the right sign. So rev-vdW-DF2 missed our pass mark (0.2 eV and 25%, with differences under 50% off and 85% right in sign). RPBE met it. Trends between faces are barely tested. No measured case had a halogen, a precursor or a large ligand, or was on Mo or a silicide.", "In all 26 whole reactions that were checked against tabulated enthalpies (of metal halides, carbonyls and RuO₄), all four methods put the way from the gaseous precursor to the film too far uphill, by a mean 1.6 to 1.9 eV a molecule (47% to 57% of the mean size). Their spread doesn't show this error, and how it's shared among the steps is unknown.", "A random 162 steps were searched again on PET-MAD alone, about three times as hard and from another seed. In rev-vdW-DF2 its top was over 0.1 eV lower (about 14% of a typical barrier) in 24, and that much higher in 11. Only 10 of the lower ones were converged saddles that lead to the products, and those were at most 0.5 eV lower.", "As a test of the program alone, VASP made r²SCAN+rVV10 single points on the same structures for 1099 steps of smaller fragments without spin. Its barriers differed from our DFT code's by a mean 0.004 eV (0.6% of their mean size), and by at most 0.03."], "outcome": "The top is a saddle that was converged on DFT's forces, with a negative curvature along its mode. DFT relaxations from its two sides gave the structures before and after it. Those could stop at 0.05 eV/Å, so either may be a shelf and no true minimum.", "top_above_the_reactants_eV": {"rev-vdW-DF2": 0.01, "r²SCAN+rVV10": -0.01, "optB88-vdW": 0.0, "RPBE": 0.04, "range": "0.05 eV, of values near zero (0.02 eV without RPBE)"}, "top_above_the_free_molecule_eV": {"rev-vdW-DF2": -1.93, "r²SCAN+rVV10": -2.16, "optB88-vdW": -1.97, "RPBE": -0.87, "range": "1.29 eV, 74% of their mean size (0.23 eV without RPBE)", "signs": "agree"}, "reaction_energy_eV": {"rev-vdW-DF2": -0.1, "r²SCAN+rVV10": -0.15, "optB88-vdW": -0.08, "RPBE": -0.17, "range": "0.09 eV, 72% of their mean size (0.07 eV without RPBE)", "signs": "agree"}, "rates": {"about": "By transition-state theory, at kT/h over the highest in free energy of the top and the two sides, with no tunnelling, diffusion or count of equivalent paths. Where two fragments meet, a constant is per site, and is to be multiplied by both coverages. The adsorbate's atoms vibrate harmonically on a rigid slab, with imaginary modes and those under 50 cm⁻¹ raised to that, which understates the entropy of what is loosely bound.", "°C": [200, 300, 400], "forward": {"rev-vdW-DF2_zero_point_change_to_the_top_eV": 0.0, "rev-vdW-DF2_prefactor_over_the_top_at_300_°C_per_s": "2.0e+12", "log10_rate_constant_per_s": {"rev-vdW-DF2": [12.2, 12.2, 12.2], "r²SCAN+rVV10": [12.5, 12.4, 12.4], "optB88-vdW": [12.3, 12.3, 12.3], "RPBE": [11.9, 12.0, 12.0], "range": [0.6, 0.4, 0.4], "range_without_RPBE": [0.3, 0.2, 0.2]}}, "backward": {"rev-vdW-DF2_zero_point_change_to_the_top_eV": 0.0, "rev-vdW-DF2_prefactor_over_the_top_at_300_°C_per_s": "2.4e+12", "log10_rate_constant_per_s": {"rev-vdW-DF2": [11.3, 11.5, 11.6], "r²SCAN+rVV10": [10.9, 11.2, 11.4], "optB88-vdW": [11.6, 11.7, 11.9], "RPBE": [10.2, 10.6, 10.9], "range": [1.4, 1.1, 1.0], "range_without_RPBE": [0.7, 0.5, 0.5]}}, "from_the_gas": {"about": "Of an ideal gas that is trapped at every collision, and then either leaves or takes this step, on 15 sites a nm².", "collisions_per_site_and_s_at_10_Pa": [4000.0, 3600.0, 3400.0], "log10_chance_per_collision": {"rev-vdW-DF2": [0.0, 0.0, 0.0], "r²SCAN+rVV10": [0.0, 0.0, 0.0], "optB88-vdW": [0.0, 0.0, 0.0], "RPBE": [0.0, 0.0, 0.0], "range": [0.0, 0.0, 0.0], "range_without_RPBE": [0.0, 0.0, 0.0]}}}, "in_rev-vdW-DF2": {"apart": {"AlI3*": "Al to 1 Al and 1 Cu; I to 1 Al (×2)", "AlI2*": "Al to 1 Al and 1 Cu; I to 1 Al", "I*": "I to 1 Al and 1 Cu"}, "along_the_path": {"before": {"eV_against_the_top_on_the_structures_mesh": 0.0, "parting_Al1–I2_Å": 2.9, "bonded": "Al to 1 Al and 1 Cu; I to 1 Al (×2)"}, "top": {"eV_against_the_top_on_the_structures_mesh": 0.0, "parting_Al1–I2_Å": 3.05, "bonded": "Al to 2 Al and 1 Cu; I to 1 Al"}, "after": {"eV_against_the_top_on_the_structures_mesh": -0.19, "parting_Al1–I2_Å": 4.36, "bonded": "Al to 1 Al and 1 Cu; I to 1 Al and 1 Cu; I to 1 Al"}}, "at_the_top": {"bonds_to_the_slab_Å": {"Al1–Cu(s)": [2.34], "Al1–Al(s)": [3.15, 3.15], "I2–Al(s)": [2.63]}, "own_bonds_Å": {"Al1–I2": 3.05, "Al1–I3": 2.57, "Al1–I4": 2.53}, "bader_charge_e": -0.25, "bader_charges_e": {"Al1": 1.79, "I2": -0.66, "I3": -0.69, "I4": -0.7}, "work_function_eV": {"clean": 4.6, "with_it": 4.96}, "d_band_centre_of_the_bonded_atoms_when_clean_eV": -3.3, "largest_move_of_a_slab_atom_Å": 0.16, "wavenumbers_cm-1": "16i 10 16 30 33 44 49 68 110 138 311 349", "structure_Å": "Al1 0.00 0.00 1.93; I2 1.99 -2.26 2.41; I3 -2.12 -1.10 2.89; I4 1.10 1.79 3.35; Cu(s) 0.02 0.05 -0.41; Al(s) 1.64 -1.71 -0.14; Al(s) -1.36 2.08 -0.01"}}, "run_times": ["a search for a fragment's poses with the learned potential PET-MAD (76 atoms): 1,207 s on 16 vCPUs (Intel Xeon).", "a search for a step's saddles with the learned potential PET-MAD (76 atoms): 555 s on 16 vCPUs (Intel Xeon).", "rev-vdW-DF2 search for a saddle and its ends in our DFT code, with the learned potential PET-MAD choosing the steps, 2 runs (76 atoms): 384 to 498 s each on 16 vCPUs (AMD EPYC, Intel Xeon).", "rev-vdW-DF2 relaxation of a slab in our DFT code (72 atoms): 53 s on 16 vCPUs (Intel Xeon).", "rev-vdW-DF2 single point on a slab in our DFT code, with a search for lower electronic states, 3 runs (72 to 76 atoms): 18 to 288 s each on 16 vCPUs (AMD EPYC, Intel Xeon).", "r²SCAN+rVV10 single point on a slab in our DFT code, with a search for lower electronic states, 2 runs (72 to 76 atoms): 152 to 171 s each on 16 vCPUs (Intel Xeon).", "optB88-vdW single point on a slab in our DFT code, with a search for lower electronic states, 2 runs (72 to 76 atoms): 28 to 72 s each on 16 vCPUs (AMD EPYC, Intel Xeon).", "RPBE single point on a slab in our DFT code, with a search for lower electronic states, 2 runs (72 to 76 atoms): 21 to 35 s each on 16 vCPUs (AMD EPYC).", "searches for saddles and their ends with a learned potential, and not DFT (76 atoms): 9 s on one shared H100.", "rev-vdW-DF2 force constants of an adsorbate by finite differences in our DFT code (76 atoms): 220 s on 16 vCPUs (AMD EPYC)."]}